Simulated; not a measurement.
{"formula": "Bi2SnTe4", "space_group": "R-3m", "property": "surface energy and band edges", "of": {"face": "(1 0 -1 7)", "termination": "half a plane of Bi2SnTe2, with Te at 0.18 Å beneath it as cut"}, "method": {"name": "r²SCAN+rVV10 on a slab, with HSE06 for the band edges that are marked so", "program": "dft", "known_error": "In our tests on ten faces, ionisation energies were on average 0.4 eV off in HSE06 and 0.8 in r²SCAN, and up to 1.1 and 1.7 too low (MgO), and seven faces' affinities 0.3 and 0.4 eV off on average, and up to 0.9 and 1.2; the surface energy is untested."}, "notes": ["Layers, chains or molecules can stay where the learned potential left them, with forces under the limit, so the outer atoms' moves are unsure.", "The cut leaves half of one plane on each side, and a face that ends in a whole plane can have very different values.", "The cut breaks 5.4 Bi–Te (3.06 to 3.27 Å) and 4.1 Sn–Te (3.15 Å) bonds per nm², for the two new faces together.", "The slab is bare and stoichiometric. A learned potential (PET-OMat) chose its cut and starting positions, from which r²SCAN+rVV10 relaxed it, with its middle held. A reconstruction may have been missed.", "The remaining notes are on the crystal's structure and ground state.", "Without spin–orbit coupling, the gap in r²SCAN+rVV10 of a compound of Pb, Bi or Po can be far wider than the real one, as it is in PbTe and Bi₂Te₃.", "With spin–orbit coupling a gap in r²SCAN+rVV10 is usually too narrow, so it needn't be nearer the real one than the gap without."], "caution": "Some of these results are doubtful; see the notes after them.", "structure": {"cell": {"a": 4.416, "c": 42.382}, "sites": [["Bi", "6c", 0, 0, 0.4253], ["Sn", "3a", 0, 0, 0], ["Te", "6c", 0, 0, 0.132], ["Te", "6c", 0, 0, 0.2897]], "relaxed_in": "r²SCAN+rVV10", "starting_structure": "a calculated one from the Materials Project", "slab": {"atoms": 84, "thickness_A": 19.4, "surface_cell": {"a": 8.83, "b": 16.86, "gamma": 97.5}}}, "values": {"surface_energy_J_per_m2": 0.4, "ionisation_energy_eV": 4.78, "electron_affinity_eV": 4.09, "ionisation_energy_hse06_eV": 4.86, "electron_affinity_hse06_eV": 4.03, "gap_at_face_eV": 0.7, "tensile_surface_stress_averaged_over_directions_N_per_m": 0.1, "outer_atoms_move_out_from_slab_middle_A": {"Te": 0.0, "Bi": -0.34, "Sn": -0.15}}, "ground_state": {"method": "r²SCAN+rVV10", "program": "dft", "energy_above_hull_meV_per_atom": 0, "magnetic_order": "none"}, "notes_on_the_results": {"notes": ["The values leave out spin–orbit coupling, which takes the crystal's gap from 0.70 to 0.00 eV, and can move both band edges. If it inverts the bands, the real face may have states that cross the gap.", "Another cut of this face gives 0.38 J/m².", "The remaining notes are on the crystal's structure and ground state.", "Learned potentials relaxed some other structures of this formula and put them higher, and DFT didn't calculate them, so one may still be lower."]}, "run_times": {"this_property": ["The learned potential PET-OMat, first guess at the structure, which DFT may not use (7 atoms): 11 s on 4 vCPUs (AMD EPYC).", "The learned potential PET-OMat, screening and relaxations of candidate slabs, 3 runs (at most 128 atoms): from 47 s (1 face) to 3.1 min (15 faces) on 16 vCPUs (AMD EPYC), summing to 4.7 min.", "r²SCAN+rVV10 relaxation in a fixed cell (7 atoms, 25 k-points, cell with vacuum, 4 steps): 8 s on 4 vCPUs (AMD EPYC).", "r²SCAN+rVV10 relaxation in a fixed cell, 7 runs (cell with vacuum): from 12 s (14 atoms, 25 k-points, 4 steps) to 3.0 min (84 atoms, 6 k-points, 7 steps) on 16 vCPUs (AMD EPYC), summing to 8.2 min.", "r²SCAN+rVV10 single point, 7 runs: from 7 s (7 atoms, 16 k-points, cell with vacuum) to 36 s (28 atoms, 4 k-points, cell with vacuum) on 4 vCPUs (AMD EPYC), summing to 2.1 min.", "r²SCAN+rVV10 single point, 9 runs: from 10 s (7 atoms, 154 k-points) to 2.3 min (84 atoms, 8 k-points, cell with vacuum) on 16 vCPUs (AMD EPYC), summing to 6.7 min.", "r²SCAN+rVV10 single point with band energies, 4 runs (cell with vacuum): from 10 s (14 atoms, 49 k-points, bands at 16 k-points) to 4.6 min (84 atoms, 8 k-points, bands at 17 k-points) on 16 vCPUs (AMD EPYC), summing to 8.4 min.", "r²SCAN+rVV10 single point with band energies (7 atoms, 100 k-points, bands at 1 k-point): 7 s on 4 vCPUs (AMD EPYC).", "HSE06 single point with band energies (7 atoms, 100 k-points, bands at 6 k-points): 28 s on 16 vCPUs (AMD EPYC).", "HSE06 single point, 4 runs (cell with vacuum): from 13 s (7 atoms, 16 k-points) to 2.7 min (56 atoms, 2 k-points) on 16 vCPUs (AMD EPYC), summing to 5.6 min.", "Together these used 9.3 vCPU-hours.", "These runs were for 4 cuts of its faces together."]}}